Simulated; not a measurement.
{"formula": "Cs3SbS4", "space_group": "Pnma", "property": "spin–orbit splittings at the band edges", "method": {"name": "r²SCAN with spin–orbit coupling", "program": "dft", "known_error": "In our tests on 11 semiconductors with no atom heavier than tellurium, r²SCAN's split-off energies were typically 5% under the measured ones (in Carrier and Wei, arXiv:cond-mat/0403409), while its gaps are usually too narrow, and its spin splittings have had only one test against measurement (Sakano et al., arXiv:1205.3005)."}, "notes": ["The bands, and so the gap, were made self-consistent with spin–orbit coupling, with no atom moved.", "The crystal has an inversion, which with time reversal keeps every level twofold, so no band's spins are split.", "The remaining notes are on the crystal's structure and ground state.", "The gap in r²SCAN+rVV10 is typically 20 to 30% too narrow, by our tests."], "caution": "The crystal's structure or ground state is in some doubt; see the notes after the results.", "structure": {"cell": {"a": 9.886, "b": 11.59, "c": 9.983}, "sites": [["Cs", "4c", 0.1503, 0.25, 0.0889], ["Cs", "8d", 0.0461, 0.5403, 0.2973], ["Sb", "4c", 0.2253, 0.25, 0.5208], ["S", "4c", 0.0081, 0.25, 0.4247], ["S", "4c", 0.2026, 0.25, 0.7541], ["S", "8d", 0.1606, 0.5823, 0.9572]], "relaxed_in": "r²SCAN+rVV10", "starting_structure": "a measured one from the Crystallography Open Database"}, "values": {"r²SCAN_gap_without_the_coupling_eV": 2.72, "r²SCAN_gap_with_the_coupling_eV": 2.72, "valence_top_at": "Γ", "conduction_bottom_at": "Γ", "valence_spin_splitting_meV": 0, "valence_spin_splitting_coefficient_α_eV_Å": 0, "conduction_spin_splitting_meV": 0, "conduction_spin_splitting_coefficient_α_eV_Å": 0}, "ground_state": {"method": "r²SCAN+rVV10", "program": "dft", "energy_above_hull_meV_per_atom": 0, "magnetic_order": "none"}, "notes_on_the_results": {"notes": ["Without the coupling, neither edge is a threefold level that lies clear of the other bands, so no split-off energy is given.", "The remaining notes are on the crystal's structure and ground state.", "Learned potentials relaxed some other structures of this formula and put them higher, and DFT didn't calculate them, so one may still be lower."]}, "run_times": {"this_property": ["r²SCAN single point (32 atoms, 8 k-points): 19 s on 4 vCPUs (AMD EPYC).", "r²SCAN single point (32 atoms, 36 k-points): 17 s on 16 vCPUs (AMD EPYC).", "r²SCAN single point with band energies, 2 runs (32 atoms, 8 k-points): 9 s (bands at 4 k-points) and 33 s (bands at 46 k-points) on 16 vCPUs (AMD EPYC).", "r²SCAN+SOC single point with band energies (32 atoms, 8 k-points, with a search for the band edges over many further k-points): 47 s on 16 vCPUs (AMD EPYC).", "Together these used 30 vCPU-minutes."]}}